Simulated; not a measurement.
{"formula": "Na4H3Cl", "space_group": "R-3m", "property": "spin–orbit splittings at the band edges", "method": {"name": "r²SCAN with spin–orbit coupling", "program": "dft", "known_error": "In our tests on 11 semiconductors with no atom heavier than tellurium, r²SCAN's split-off energies were typically 5% under the measured ones (in Carrier and Wei, arXiv:cond-mat/0403409), while its gaps are usually too narrow, and its spin splittings have had only one test against measurement (Sakano et al., arXiv:1205.3005)."}, "notes": ["The bands, and so the gap, were made self-consistent with spin–orbit coupling, with no atom moved.", "The crystal has an inversion, which with time reversal keeps every level twofold, so no band's spins are split.", "Coordinates of k are in the reciprocal axes of the conventional cell.", "The remaining notes are on the crystal's structure and ground state.", "The gap in r²SCAN is typically 20 to 30% too narrow, by our tests."], "values": {"r²SCAN_gap_without_the_coupling_eV": 4.47, "r²SCAN_gap_with_the_coupling_eV": 4.47, "valence_top_at": "near k = (0.23, 0.28, 0.5)", "conduction_bottom_at": "zone-boundary point k = (0.5, 0, 0.5)", "valence_spin_splitting_meV": 0, "valence_spin_splitting_coefficient_α_eV_Å": 0, "conduction_spin_splitting_meV": 0, "conduction_spin_splitting_coefficient_α_eV_Å": 0}, "structure": {"cell": {"a": 3.584, "c": 35.021}, "sites": [["Na", "6c", 0, 0, 0.1168], ["Na", "6c", 0, 0, 0.3721], ["H", "3a", 0, 0, 0], ["H", "6c", 0, 0, 0.2557], ["Cl", "3b", 0, 0, 0.5]], "relaxed_in": "r²SCAN", "starting_structure": "a calculated one from the Alexandria database"}, "ground_state": {"method": "r²SCAN", "program": "dft", "energy_above_hull_meV_per_atom": 33, "magnetic_order": "none"}, "notes_on_the_results": {"notes": ["Without the coupling, neither edge is a threefold level that lies clear of the other bands, so no split-off energy is given."]}, "run_times": {"this_property": ["r²SCAN+SOC single point with band energies (8 atoms, 100 k-points, with a search for the band edges over many further k-points): 9 s on 16 vCPUs (Intel Xeon)."]}}